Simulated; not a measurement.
{"formula": "Ba2BiTaO6", "space_group": "C2/m", "property": "point defect", "of": {"defect": "Sn on Bi's site"}, "method": {"name": "HSE06 supercell at one k-point, with the atoms held where r²SCAN left them after a search in PBEsol, and corrected for its size", "program": "VASP 6.6.1, with our DFT code for the band gap and the permittivities, and pydefect 0.10.1 for the correction", "known_error": "Twenty donors' levels were 0.13 eV from measured ones on average, but the eight deeper than 0.1 eV were 0.3 off and the worst 1.2."}, "notes": ["Charges from +1 to −1 were calculated, in a supercell of 60 atoms whose images lie 10.5 Å apart. There, at one mean-value k-point, away from Γ, VASP relaxed nine defect structures with PBEsol, and then, with r²SCAN, the best at each charge that the defect held. A relaxation stops, often at its first step in the second functional, once it is predicted to gain under 4 meV more in the first or 8 meV in the second, and that gain is counted. One that runs out of steps may have up to 50 meV left. The size correction (after Kumagai and Oba) uses a static permittivity of 86 to 122 by axis.", "Only the nearest neighbours are listed, so longer bonds may be left out.", "In such a compound of Bi and Ta, HSE06's gap may be too wide as well as too narrow, and the levels' depths err with it.", "The remaining notes are on the crystal's structure and ground state.", "With spin–orbit coupling a gap in r²SCAN is usually too narrow, so it needn't be nearer the real one than the gap without."], "caution": "Some of these results are doubtful; see the notes after them.", "values": {"host_band_gap_eV": 3.53, "stable_charges": [1, -1], "transition_levels": [{"charges": "+1/-1", "above_valence_band_eV": 2.48, "below_conduction_band_eV": 1.05}]}, "structure": {"cell": {"a": 10.462, "b": 6.046, "c": 6.11, "beta": 125.29}, "sites": [["Ba", "4i", 0.2488, 0, 0.7442], ["Bi", "2a", 0, 0, 0], ["Ta", "2d", 0, 0.5, 0.5], ["O", "4i", 0.2712, 0, 0.2073], ["O", "8j", 0.0347, 0.2678, 0.3073]], "relaxed_in": "r²SCAN", "starting_structure": "a calculated one from the Materials Project"}, "ground_state": {"method": "r²SCAN", "program": "our DFT code", "energy_above_hull_meV_per_atom": 10, "magnetic_order": "none"}, "notes_on_the_results": {"notes": ["The perfect crystal gains by a distortion that a defect or a carrier set off in another calculation, so it is probably unstable at 0 K, and these numbers are for the undistorted form.", "VASP then ran HSE06 on four of the defect's structures and on the perfect cell, with the atoms held. Those are the states that were stable in r²SCAN or might become so, and the hybrid hasn't tested any other charge. The valence-band top is the perfect cell's highest level, moved by r²SCAN's step from its k-point to the true top, and the gap of 3.5 eV is HSE06's by our DFT code. These values leave out spin–orbit coupling, which narrows the ground state's gap by 0.59 eV.", "As the Fermi level rises through the gap, the defect's charge goes from +1 to −1. (+1/−1) lies 2.48 eV above the valence-band top and 1.05 eV below the conduction-band bottom. It takes more than one electron at once (negative U), and there the charge 0 lies 0.68 eV higher.", "Counting from the valence-band top, the study from r²SCAN's energies, in the same gap, has (+1/−1) at 2.55 eV.", "At a charge of −1, it has 6 O at 2.39 to 2.43 Å, where Bi had 6 O at 2.34 Å. At a charge of +1, it has 6 O at 2.12 Å, where Bi had 6 O at 2.34 Å.", "The remaining notes are on the crystal's structure and ground state.", "Without spin–orbit coupling, a wide gap in r²SCAN of an oxide of Bi is typically within about 10% of the measured edge of absorption."]}, "run_times": {"this_property": ["Our DFT code, r²SCAN single point (10 atoms, 4×4×4 k-mesh): 7 s on 4 vCPUs (AMD EPYC).", "Our DFT code, HSE06 single point with band energies (10 atoms, 4×4×4 k-mesh, bands at 1 k-point): 62 s on 16 vCPUs (AMD EPYC).", "Our DFT code, r²SCAN single point with band energies (10 atoms, 5×5×5 k-mesh, bands at 4 k-points): 13 s on 4 vCPUs (AMD EPYC).", "Our DFT code, r²SCAN DFPT Γ-point phonons, permittivity and Born charges with their ground state (10 atoms, 105 k-points, further k-points of its own for the field's response): 30 s on 16 vCPUs (AMD EPYC).", "Our DFT code, r²SCAN DFPT Γ-point phonons with their ground state (10 atoms, 7×7×7 k-mesh): 33 s on 16 vCPUs (AMD EPYC).", "pydefect, finite-size charge corrections, 15 runs: 2 s each on 4 vCPUs, summing to 30 s.", "Its runs, timed or not, include those on the perfect crystal, and the semilocal search for the defect's structures."]}}